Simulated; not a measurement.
{"subject": "A step of wet etching: the Hf–O bond of Hf(OH)₃–OZr(OH)₃, attacked in water by H₃O⁺ (hydrolysis), with 3 further water molecules", "context": "The cluster is a free molecule that stands for one site of doped or mixed HfO₂, with no lattice to hold it. A metal starts with at most four neighbours here, fewer than it has in many solids, and so may react far more easily than its film. Its levels include its uptake of water, which is taken to be fast, so they aren't like for like with a nonmetal's. It can take up only the case's own few waters, which it shares with any second metal, so it may still have too few. The etchant is met in acid baths. Clusters and etchants are crossed systematically, so this needn't be a workable etch, and one step's rate isn't a film's etch rate.", "cluster_smiles": "[OH][Zr]([OH])([OH])[O:2][Hf:1]([OH])([OH])[OH]", "etchant_smiles": "[OH3+:3]", "numbered_atoms": "1 is the centre, 2 leaves it, and 3 or an atom like it attacks. Protons on N, O, S and halogens are free to move, so the names are of the starting forms.", "total_charge": 1, "method": {"search": "A learned potential (OrbMol-v2), with a correction for the solvent that we fitted to DFT, searched at random for the complexes, intermediates and saddles, with protons passing directly or by way of the other molecules. It kept only paths on which the named etchant breaks the named bond, though a water may bind the centre too, and which leave the cluster's other bonds whole. So an attack by another of the molecules, on another bond or on a capping group may be faster. It also left out structures with a further bridge to a metal, which can be much lower. Most of that search ran on a quicker network that we taught to copy the potential, which then refined the lowest. A second search tried more of the waters on each metal, and other ways of sharing them and their protons, at the minima and saddles of the likelier paths, and a third did so again at those that then seemed to decide the barrier. DFT converged those that seemed clearly lower, and ωB97M-V chose among them. B3LYP-D4 binds each of a metal's ligands about 10 kJ/mol more weakly than ωB97M-V. That, and its liking for H₃O⁺, were then allowed for in choosing those forms, the paths and the side wells. All structures are closed shells, so no path by way of radicals, or of the solid's own electrons and holes, was searched.", "structures_and_vibrations": "B3LYP-D4 in PySCF, in a C-PCM continuum of water with SMD's radii (but at least 2 Å for metals), then converged the lowest candidates, followed each saddle downhill to both its ends by relaxations in short steps, and gave the vibrations, by differences of its forces. Its basis is def2-SVP on H to F, and def2-TZVP on heavier atoms without the main groups' f functions, with diffuse functions on N, chalcogens and halogens. Every structure, vibration and energy here is from DFT or beyond. ", "energies": "Final energies are single points by PySCF, in the def2-TZVPD basis with density fitting, in SMD's continuum of water at 25 °C, with SMD18's radii for Br and I and at least 2 Å for each metal. Elements past Kr have def2's scalar-relativistic core potentials, and there is no other relativity, no spin–orbit coupling and no counterpoise correction. The second continuum is C-PCM, with 1.2 times the van der Waals radii (1.32 Å for H, and at least 2.4 Å for metals) and no surface tensions. The values in a vacuum are on the same structures. There most ions with two or more negative charges don't bind their last electrons, which only the basis holds in. CCSD(T) is a composite estimate of its basis limit in a vacuum, with ωB97M-V's solvation energy added: Hartree–Fock in quadruple zeta, MP2's correlation extrapolated from triple and quadruple zeta (both by PySCF), and Psi4's DLPNO-CCSD(T) less its local MP2 in triple zeta, with its normal cut-offs, but for a tight one on pairs and looser ones on triples. The bases are jun-cc-pV(n+d)Z for H, B to F and Al to Cl, cc-pwCVnZ for the d block, and aug-cc-pwCVnZ less its highest diffuse shell for the heavier p block, with core potentials from Cu on. The d block's outer cores and the heavier p block's d shells are correlated, and other cores are frozen. On 14 small reactions of ours, the local approximation was 0.014 eV (0.6% of their mean size) from canonical CCSD(T) on average, and at most 0.04 eV (3%), and bound every complex a little too weakly.", "charges_and_bond_orders": "Charges, Wiberg's bond orders (both in intrinsic atomic orbitals) and frontier levels are ωB97M-V's in SMD. Atoms are numbered by their lines in that point's own structure, and angles are in degrees.", "free_energies": "A free energy adds to each method's energy the zero-point and thermal terms of a rigid rotor and harmonic oscillator, with Grimme's free-rotor entropy for soft modes, at 1 mol/L. Each state is the lowest arrangement that was found for it, with no symmetry number or entropy of conformers, so values are for one bond. Changes of conformer and of hydrogen bonds, the moves of protons away from an intermediate's centre or within the reactants' and products' complexes, and a metal's uptake of water are all taken to be fast.", "barriers_and_rates": "The barrier is the largest rise in free energy along the path, from the separate reactants, their complex, or any intermediate that is reached before that rise's top. B3LYP-D4, with estimated thermal terms, judges which minima off the path are so reached. But where such a minimum seemed deep enough to raise the barrier, and its way in lay within about 30 kJ/mol of that top, ωB97M-V at 25 °C settles it for all methods. Every method's barrier is along the path that is lowest by ωB97M-V, which needn't be its own lowest. Rates are Eyring's, with no tunnelling or recrossing. The continuum is that of pure water at 25 °C at every temperature, which is a rough stand-in for a hot or concentrated bath, and its own entropy is counted in the energy. Bringing molecules together costs a gas's entropy here, so a barrier from the separate reactants probably grows too fast with temperature, by roughly 15 kJ/mol in 100 K, and these rates give no reliable activation energy."}, "known_errors": "These calculations missed their check against measurements, in every method. On 31 measured rates of molecules in water, ωB97M-V's barriers are 13 kJ/mol (17%) off on average, which is over a hundredfold in rate. It orders 49 of 53 clearly different pairs of molecules' rates rightly, but its differences are about as far off as the measured ones are large. Against 19 etch rates of Si, Ge and their compounds, each taken as one site's barrier, it's 27 kJ/mol (30%) off, and orders only 16 of 21 clear pairs rightly, so it doesn't predict selectivities. Its 22 activation energies are 30 kJ/mol (51%) too low on average. No molecule tested an oxidation, fluoride's attack on Si, or any bond of Si or Ge but Si–O, and nothing tested HfO₂, ZrO₂, a low-k film or any III–V compound but AlN. For metals, ωB97M-V's barriers are 15 kJ/mol (29%) too low on average for eight exchanges on dissolved Al and Ga. Against nine etch rates of metals' oxides they are 44 (54%) too low, and order only 8 of 14 clear pairs rightly. Water's own path also runs in such a bath, so a barrier above water's doesn't mean that this etchant slows the step. In our own tests, three new searches in place of the one, with an earlier and less thorough way of following them up, moved 102 barriers by 4 kJ/mol (6%) on average, 13 of them by over 10, and by at most 26. Converging and vibrating the structures again in a triple-zeta basis on every atom moved 21 smaller cases' barriers by 1.2 kJ/mol (1.4%) on average, and by at most 4. The forces leave out the grid's response. Adding it, on a finer grid, moved 34 structures' free energies by 0.3 kJ/mol on average (0.4% of a typical barrier), and by at most 3.", "separate_reactants": {"about": "The zero of every level is the cluster alone at 1 mol/L, and the etchant together with its waters at 1 mol/L, each in the continuum. Its metal has taken up no more water there, so the other levels include any that it then binds.", "cluster": {"centre": "Hf6", "centre's_charge": 1.86, "centre's_neighbours": [{"atoms": "Hf6–O5", "group": "O(Zr), which leaves", "length_ang": 1.969, "bond_order": 0.92, "charge": -0.85, "hydrogen_bonds_accepted": 0}, {"atoms": "Hf6–O7", "group": "OH", "length_ang": 2.009, "bond_order": 0.8, "charge": -0.86, "hydrogen_bonds_accepted": 1, "angle_from_the_leaving_atom": 103}, {"atoms": "Hf6–O8", "group": "OH", "length_ang": 1.989, "bond_order": 0.87, "charge": -0.87, "hydrogen_bonds_accepted": 0, "angle_from_the_leaving_atom": 113}, {"atoms": "Hf6–O9", "group": "OH", "length_ang": 1.992, "bond_order": 0.86, "charge": -0.88, "hydrogen_bonds_accepted": 0, "angle_from_the_leaving_atom": 109}], "highest_filled_eV": -10.867, "lowest_empty_eV": 0.49}, "etchant_with_its_waters": {"molecules": "H₃O⁺ + 3 H₂O", "highest_filled_eV": -12.24, "imaginary_modes_counted_as_real_per_cm": ["30i"]}}, "mechanism": "hydrolysis, in which the metal's uptake of water isn't counted as a step of its own", "lowest_path_found": [{"point": "the reactants' complex", "molecules": "HfZrH₁₅O₁₁⁺", "free_energy_at_25_C_kJ_per_mol": {"ωB97M-V": -130.2, "PBE0-D3(BJ)": -97.2, "r²SCAN-D4": -115.3, "LC-ωPBE-D3(BJ)": -123.9, "ωB97M-V in C-PCM": -171.6}, "energy_without_thermal_terms_by_ωB97M-V_kJ_per_mol": -197.8, "centre": "Hf6", "centre's_charge": 1.75, "centre's_neighbours": [{"atoms": "Hf6–O5", "group": "OH(Zr), which leaves", "length_ang": 2.164, "bond_order": 0.48, "charge": -0.82, "hydrogen_bonds_accepted": 0}, {"atoms": "Hf6–O7", "group": "OH₂", "length_ang": 2.275, "bond_order": 0.34, "charge": -0.72, "hydrogen_bonds_accepted": 0, "angle_from_the_leaving_atom": 80}, {"atoms": "Hf6–O8", "group": "OH₂", "length_ang": 2.32, "bond_order": 0.31, "charge": -0.69, "hydrogen_bonds_accepted": 0, "angle_from_the_leaving_atom": 80}, {"atoms": "Hf6–O9", "group": "OH", "length_ang": 2.038, "bond_order": 0.74, "charge": -0.82, "hydrogen_bonds_accepted": 1, "angle_from_the_leaving_atom": 89}, {"atoms": "Hf6–O10", "group": "OH", "length_ang": 2.006, "bond_order": 0.86, "charge": -0.86, "hydrogen_bonds_accepted": 0, "angle_from_the_leaving_atom": 161}, {"atoms": "Hf6–O12", "group": "OH", "length_ang": 2.003, "bond_order": 0.86, "charge": -0.86, "hydrogen_bonds_accepted": 0, "angle_from_the_leaving_atom": 96}], "imaginary_modes_counted_as_real_per_cm": ["26i"]}, {"point": "saddle 1", "what": "Between the two ends of its descents, Hf6–O5 breaks.", "unstable_mode_per_cm": "62i", "that_mode_mostly_changes": ["O5–Hf6"], "free_energy_at_25_C_kJ_per_mol": {"ωB97M-V": -62.4, "PBE0-D3(BJ)": -39.7, "r²SCAN-D4": -57.1, "LC-ωPBE-D3(BJ)": -58.4, "ωB97M-V in C-PCM": -95.4}, "energy_without_thermal_terms_by_ωB97M-V_kJ_per_mol": -137.5, "centre": "Hf6", "centre's_charge": 1.8, "centre's_neighbours": [{"atoms": "Hf6–O5", "group": "OH(Zr), which leaves", "length_ang": 3.12, "bond_order": 0.07, "charge": -0.8, "hydrogen_bonds_accepted": 1}, {"atoms": "Hf6–O7", "group": "OH", "length_ang": 2.091, "bond_order": 0.61, "charge": -0.86, "hydrogen_bonds_accepted": 1, "angle_from_the_leaving_atom": 83}, {"atoms": "Hf6–O8", "group": "OH₂", "length_ang": 2.264, "bond_order": 0.35, "charge": -0.72, "hydrogen_bonds_accepted": 0, "angle_from_the_leaving_atom": 54}, {"atoms": "Hf6–O9", "group": "OH", "length_ang": 2.048, "bond_order": 0.7, "charge": -0.84, "hydrogen_bonds_accepted": 1, "angle_from_the_leaving_atom": 84}, {"atoms": "Hf6–O10", "group": "OH", "length_ang": 1.997, "bond_order": 0.87, "charge": -0.86, "hydrogen_bonds_accepted": 0, "angle_from_the_leaving_atom": 74}, {"atoms": "Hf6–O12", "group": "OH", "length_ang": 1.982, "bond_order": 0.92, "charge": -0.84, "hydrogen_bonds_accepted": 0, "angle_from_the_leaving_atom": 168}]}, {"point": "the products' complex", "molecules": "HfH₉O₆⁺ + ZrH₆O₅", "free_energy_at_25_C_kJ_per_mol": {"ωB97M-V": -82.1, "PBE0-D3(BJ)": -60.2, "r²SCAN-D4": -73.9, "LC-ωPBE-D3(BJ)": -79.1, "ωB97M-V in C-PCM": -119.2}, "energy_without_thermal_terms_by_ωB97M-V_kJ_per_mol": -152.7, "centre": "Hf6", "centre's_charge": 1.75, "centre's_neighbours": [{"atoms": "Hf6–O5", "group": "OH(Zr), which leaves", "length_ang": 6.533, "bond_order": 0, "charge": -0.88, "hydrogen_bonds_accepted": 0}, {"atoms": "Hf6–O7", "group": "OH", "length_ang": 1.987, "bond_order": 0.91, "charge": -0.84, "hydrogen_bonds_accepted": 0}, {"atoms": "Hf6–O8", "group": "OH₂", "length_ang": 2.241, "bond_order": 0.38, "charge": -0.72, "hydrogen_bonds_accepted": 0}, {"atoms": "Hf6–O9", "group": "OH", "length_ang": 1.993, "bond_order": 0.88, "charge": -0.85, "hydrogen_bonds_accepted": 0}, {"atoms": "Hf6–O10", "group": "OH₂", "length_ang": 2.309, "bond_order": 0.32, "charge": -0.69, "hydrogen_bonds_accepted": 0}, {"atoms": "Hf6–O11", "group": "OH", "length_ang": 2.036, "bond_order": 0.73, "charge": -0.82, "hydrogen_bonds_accepted": 1}, {"atoms": "Hf6–O12", "group": "OH₂", "length_ang": 2.242, "bond_order": 0.38, "charge": -0.71, "hydrogen_bonds_accepted": 0}]}], "barrier": {"at_25_C_kJ_per_mol": {"ωB97M-V": 67.8, "PBE0-D3(BJ)": 57.5, "r²SCAN-D4": 58.2, "LC-ωPBE-D3(BJ)": 65.5, "ωB97M-V in C-PCM": 76.2}, "range_over_the_methods_kJ_per_mol": 18.7, "that_range_as_percent_of_ωB97M-V's_barrier": 28, "by_ωB97M-V_it_runs": "from the reactants' complex to saddle 1", "its_parts_by_ωB97M-V_kJ_per_mol": {"energy_in_a_vacuum": 49.6, "the_continuum": 10.6, "zero_point_energy": 1.2, "thermal_enthalpy": -5.8, "minus_T_times_entropy": 12.1}, "the_same_rise_by_the_structures'_B3LYP-D4_kJ_per_mol": 53.4}, "rates": [{"celsius": 25, "barrier_by_ωB97M-V_kJ_per_mol": 67.8, "log10_of_the_rate_per_second_with_1_mol_per_L_of_etchant": {"ωB97M-V": 0.9, "PBE0-D3(BJ)": 2.7, "r²SCAN-D4": 2.6, "LC-ωPBE-D3(BJ)": 1.3, "ωB97M-V in C-PCM": -0.6}}, {"celsius": 80, "barrier_by_ωB97M-V_kJ_per_mol": 69.8, "log10_of_the_rate_per_second_with_1_mol_per_L_of_etchant": {"ωB97M-V": 2.5, "PBE0-D3(BJ)": 4.1, "r²SCAN-D4": 4.0, "LC-ωPBE-D3(BJ)": 2.9, "ωB97M-V in C-PCM": 1.3}}, {"celsius": 160, "barrier_by_ωB97M-V_kJ_per_mol": 73.0, "log10_of_the_rate_per_second_with_1_mol_per_L_of_etchant": {"ωB97M-V": 4.1, "PBE0-D3(BJ)": 5.4, "r²SCAN-D4": 5.3, "LC-ωPBE-D3(BJ)": 4.4, "ωB97M-V in C-PCM": 3.1}}], "net_reaction": {"about": "That bond's reaction with the neutral reagent, between separate molecules in the continuum with no explicit water, each at 1 mol/L but for water, which is pure. Against eight measured equilibria, ωB97M-V's net reactions are 28 kJ/mol (109%) too favourable for the four in which HF replaces a borate's OH, and 6 (47%) off on average for the rest.", "smiles": "O + [OH][Zr]([OH])([OH])[O][Hf]([OH])([OH])[OH] >> [OH][Hf]([OH])([OH])[OH] + [OH][Zr]([OH])([OH])[OH]", "free_energy_at_25_C_kJ_per_mol": {"ωB97M-V": 3.1, "PBE0-D3(BJ)": 5.5, "r²SCAN-D4": 5.6, "LC-ωPBE-D3(BJ)": 3.0, "CCSD(T)": 12.4, "ωB97M-V in C-PCM": -0.4}, "energy_without_thermal_terms_by_ωB97M-V_kJ_per_mol": 37.7}, "starts_in_the_search": 11606, "series": ["Hf(OH)₃ bound to a metal through O, in which what changes is the group that leaves", "Hf(OH)₃–OZr(OH)₃ with each etchant"], "structures_ang": {"the separate cluster": ["O -1.975 -2.887 -0.229", "Zr -0.403 -1.790 -0.796", "O 0.072 -2.306 -2.667", "O 1.134 -1.965 0.451", "O -0.784 0.139 -0.648", "Hf 0.028 1.601 0.391", "O 1.458 0.674 1.455", "O -1.254 2.484 1.630", "O 0.825 2.914 -0.877", "H -2.356 -2.928 0.660", "H 0.867 -2.047 -3.155", "H 2.236 1.093 1.850", "H 1.419 -1.141 0.905", "H -2.195 2.296 1.750", "H 0.927 3.863 -0.720"], "the reactants' complex": ["O 0.346 3.221 2.081", "Zr -0.430 1.605 1.205", "O -2.275 1.655 1.942", "O 1.303 1.894 -0.228", "O -0.805 -0.007 -0.227", "Hf 0.309 -1.564 -1.234", "O 1.052 -1.840 0.898", "O -1.449 -2.825 -0.396", "O 1.772 -0.210 -1.658", "O 1.273 -3.293 -1.566", "O -1.374 2.931 -0.483", "O -0.684 -1.440 -2.970", "O 0.439 0.185 2.384", "H 1.147 3.748 1.960", "H -3.096 2.122 1.738", "H 2.109 2.318 0.103", "H 0.876 -1.081 1.547", "H -1.260 -3.753 -0.180", "H 1.575 1.107 -0.807", "H 1.695 -3.902 -0.946", "H 1.967 -2.133 1.028", "H 2.700 -0.454 -1.786", "H -0.887 2.996 -1.321", "H -2.299 2.760 -0.724", "H -1.388 -2.011 -3.306", "H -1.724 0.035 -0.538", "H 1.037 0.401 3.113", "H -1.929 -2.463 0.368"], "saddle 1": ["O -2.383 1.238 1.952", "Zr -0.745 0.136 1.765", "O -1.700 -0.964 0.048", "O 0.868 -1.336 1.191", "O 0.289 1.432 0.569", "Hf 0.975 0.419 -2.302", "O 1.471 -1.336 -1.279", "O 2.461 1.156 -0.760", "O -0.974 -0.208 -2.312", "O 0.575 2.368 -2.477", "O -1.753 -1.722 2.733", "O 1.762 -0.014 -4.069", "O 0.067 0.401 3.544", "H -3.131 1.447 1.377", "H -2.657 -1.117 0.069", "H 1.682 -1.320 1.718", "H 1.145 -2.157 -1.677", "H 1.789 1.357 -0.032", "H -1.640 0.374 -2.708", "H 0.555 3.170 -1.940", "H 1.145 -1.370 0.198", "H -1.457 -0.670 -0.899", "H -1.469 -1.974 3.627", "H -1.822 -2.549 2.227", "H 1.747 0.586 -4.828", "H -0.119 2.276 0.323", "H 0.266 -0.094 4.349", "H 3.053 0.471 -0.407"], "the products' complex": ["O -2.243 0.819 0.370", "Zr -1.529 1.816 -1.273", "O -1.732 3.641 -0.626", "O 0.515 1.799 -1.411", "O -2.611 1.975 -2.962", "Hf 1.023 -1.828 0.913", "O 0.519 -3.027 2.416", "O 1.793 -0.207 -0.428", "O 2.457 -2.975 0.141", "O 2.514 -0.830 2.367", "O -0.520 -2.183 -0.367", "O -0.205 -0.115 1.678", "O -1.312 -0.336 -1.997", "H -2.860 1.261 0.972", "H -1.832 4.548 -0.319", "H 2.282 -0.789 3.310", "H 1.001 2.629 -1.296", "H 1.288 0.598 -0.801", "H 0.226 0.642 2.102", "H 2.875 0.042 2.136", "H -0.036 -2.920 3.198", "H 3.021 -2.891 -0.639", "H -1.270 -2.745 -0.125", "H -0.994 -1.070 -1.370", "H -1.024 0.238 1.189", "H -2.952 2.828 -3.267", "H -0.893 -0.495 -2.856", "H 2.498 -0.424 -1.055"]}, "run_times": ["search by a learned potential (OrbMol-v2) plus a model of solvation (28 atoms): 691 s on 32 vCPUs (AMD EPYC).", "convergence of saddles, with the descents to their ends, by B3LYP-D4 in C-PCM water, in PySCF, 3 runs (28 atoms): 449 to 1,247 s each on 16 vCPUs (AMD EPYC, Intel Xeon).", "relaxation of the lowest candidates by B3LYP-D4 in C-PCM water, in PySCF, 3 runs (28 atoms): 470 to 818 s each on 16 vCPUs (AMD EPYC, Intel Xeon).", "search by a learned potential (OrbMol-v2) plus a model of solvation, 5 runs (13 to 28 atoms): 116 to 1,084 s each on 16 vCPUs (AMD EPYC, Intel Xeon).", "vibrations by B3LYP-D4 in C-PCM water, in PySCF, 3 runs (28 atoms): 858 to 1,104 s each on 32 vCPUs (AMD EPYC, Intel Xeon).", "def2-TZVPD single points in PySCF, in four functionals in SMD water, and in ωB97M-V also in C-PCM and a vacuum, 5 runs (28 atoms): 949 to 1,672 s each on 8 vCPUs (AMD EPYC, Intel Xeon).", "relaxation of the lowest candidates by B3LYP-D4 in C-PCM water, in PySCF (15 atoms): 397 s on 8 vCPUs (AMD EPYC).", "vibrations by B3LYP-D4 in C-PCM water, in PySCF (15 atoms): 376 s on 16 vCPUs (Intel Xeon).", "relaxation of the lowest candidates by B3LYP-D4 in C-PCM water, in PySCF, 4 runs (3 to 13 atoms): 17 to 189 s each on 4 vCPUs (AMD EPYC).", "vibrations by B3LYP-D4 in C-PCM water, in PySCF, 4 runs (3 to 13 atoms): 7 to 174 s each on 4 vCPUs (AMD EPYC, Intel Xeon).", "search by a learned potential (OrbMol-v2) plus a model of solvation, 3 runs (3 to 9 atoms): 10 to 290 s each on 4 vCPUs (AMD EPYC).", "def2-TZVPD single points in PySCF, in four functionals in SMD water, and in ωB97M-V also in C-PCM and a vacuum, 5 runs (3 to 15 atoms): 18 to 640 s each on 4 vCPUs (AMD EPYC)."]}